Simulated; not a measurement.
{"formula": "Pt(NH3)2Cl2", "space_group": "P-1", "property": "band gap", "method": {"name": "HSE06, without phonons or spin–orbit coupling, but for the values that name the coupling", "program": "dft", "known_error": ""}, "notes": ["If this gap lies between the filled and the empty d levels of Pt, excitations within that shell can absorb light far below it.", "The change that spin–orbit coupling makes to the gap is from HSE06 made self-consistent with it.", "Coordinates of k are in the reciprocal axes of the conventional cell."], "structure": {"cell": {"a": 6.207, "b": 6.444, "c": 6.675, "alpha": 69.31, "beta": 83.55, "gamma": 87.45}, "sites": [["Pt", "2i", 0.0292, -0.009, 0.2477], ["N", "2i", 0.1326, 0.2966, 0.6977], ["N", "2i", 0.2553, 0.8347, 0.7842], ["H", "2i", 0.0264, 0.4163, 0.7161], ["H", "2i", 0.2118, 0.3539, 0.546], ["H", "2i", 0.2376, 0.6839, 0.9053], ["H", "2i", 0.2433, 0.2758, 0.8053], ["H", "2i", 0.305, 0.8074, 0.6439], ["H", "2i", 0.3793, 0.9138, 0.8158], ["Cl", "2i", 0.2136, 0.318, 0.184], ["Cl", "2i", 0.3503, 0.787, 0.2958]], "relaxed_in": "r²SCAN+rVV10", "starting_structure": "a calculated one from the Materials Cloud three-dimensional crystals database, as copied in the data set Massive Atomic Diversity"}, "values": {"band_gap_eV": 3.17, "gap_type": "direct", "valence_top_at": "zone-boundary point k = (0.5, 0.5, 0)", "conduction_bottom_at": "zone-boundary point k = (0.5, 0.5, 0)", "least_direct_gap_eV": 3.17, "band_gap_with_spin_orbit_eV": 3.09, "least_direct_gap_with_spin_orbit_eV": 3.09}, "ground_state": {"method": "r²SCAN+rVV10", "program": "dft", "energy_above_hull_meV_per_atom": 44, "band_gap_eV": 1.96, "band_gap_with_spin_orbit_eV": 1.88, "magnetic_order": "none"}, "notes_on_the_results": {"notes": ["The valence bands are as high at the zone-boundary point k = (0.5, 0, 0), to within 0.01 eV."]}, "run_times": {"this_property": ["HSE06 single point with band energies, 2 runs (22 atoms): 9 s (18 k-points, bands at 2 k-points) and 19 s (36 k-points, bands at 5 k-points) on 16 vCPUs (AMD EPYC).", "HSE06+SOC single point with band energies (22 atoms, 18 k-points, bands at 2 k-points): 62 s on 16 vCPUs (AMD EPYC).", "Together these used 24 vCPU-minutes."]}}